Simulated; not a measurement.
{"material": "amorphous Zr₀.₆Hf₀.₄O₁.₂₂N₀.₅₂ on GaN", "family": "amorphous insulators on GaN and silicon carbide", "design": {"channel": "GaN", "host": "Zr", "guest": "Hf", "share": 0.4, "nitrogen": 0.3}, "what": "one cell of amorphous Zr₀.₆Hf₀.₄O₁.₂₂N₀.₅₂", "formula": "Hf15Zr23N20O46", "method": "Quenched from the melt with the learned potential PET-MAD, which also gave the vibrations, and relaxed with its cell in r²SCAN (our DFT code). The gap with vibrations is from one snapshot, so its difference from the gap at rest is noisy. A gap is at Γ. It passes over one filled level for every 20 anions, and up to as many empty ones that are spread over fewer than ten atoms. The optical permittivity is from r²SCAN in VASP.", "check_against_measurements": {"summary": "Barriers for holes were compared with 18 photoemission values from three groups, mostly of simple oxides on GaN. A change of insulator within one group's values was 0.63 eV off, against 1.03 eV for predicting no change, but among the metal oxides alone it was hardly better than predicting no change. Barriers for electrons failed the same check (1.6 eV off, no better than no change), and oxynitrides, the interface's own dipole and the other properties are unchecked.", "properties": {"barrier for holes": {"bar": "missed, with an error in a change of 0.63 eV, where 0.5 was allowed and predicting no change gives 1.03", "least_change_taken_as_resolved": "0.65 eV"}}, "failed": {"barrier for electrons": "an error in a change of 1.63 eV, against a bar of 0.50 and 1.60 for predicting no change"}}, "known_limit": "Against 12 measured cases on GaN and SiC, ten of this method's conduction edges were within about 0.8 eV, as often high as low. MgO's was about 3 eV too low, and that of an oxide of Al and Ti 1.5 eV too high. So a change in the barrier for electrons between insulators was no better than predicting none.", "caveats": ["By our own rule, a cell is partly crystallised if its cations' strongest Bragg peak is over half a perfect crystal's. Glassy ones have 0.15 to 0.4 of it, and some lie between.", "The hybrid's gaps of these glasses can miss those of real films by about 2 eV either way. Silica's is 9.9 eV against a measured 8.9 (Afanas'ev and Stesmans, 2000), and MgO's barriers on GaN are 2.3 eV for holes and 0.1 for electrons, against a measured 1.2 and 2.8 (Supardan and colleagues, 2019)."], "quench_ps": 13.8, "partly_crystallised": false, "density_g_cm3": 7.079, "optical_permittivity_zz": 5.399, "gap_ev": {"r2scan": 3.002, "hse06": 3.816, "dielectric_dependent_pbe0": 4.052, "dielectric_dependent_pbe0_with_vibrations": 4.05}, "cations": {"Hf": {"anions_around": 6.133, "median_bond_angstrom": 2.123}, "Zr": {"anions_around": 6.174, "median_bond_angstrom": 2.161}}, "largest_force_left_ev_angstrom": 0.044, "structure_from_learned_potential": {"lattice_angstrom": [[11.056, 0.0, 0.0], [0.0, 11.056, 0.0], [0.0, 0.0, 11.056]], "sites_fractional": [["O", 0.6771, 0.8563, 0.087], ["O", 0.7507, 0.3127, 0.22], ["O", 0.2575, 0.2886, 0.3015], ["O", 0.573, 0.31, 0.5235], ["N", 0.0511, 0.7416, 0.5315], ["O", 0.2729, 0.6842, 0.6413], ["Zr", 0.6518, 0.1568, 0.1994], ["Zr", 0.3606, 0.4008, 0.8725], ["Zr", 0.3082, 0.6978, 0.0307], ["O", 0.0988, 0.2673, 0.5042], ["Zr", 0.4116, 0.7189, 0.765], ["O", 0.0818, 0.2427, 0.8696], ["N", 0.0632, 0.5029, 0.3149], ["Zr", 0.1255, 0.6195, 0.7248], ["Zr", 0.4477, 0.9418, 0.4179], ["O", 0.4, 0.0915, 0.5232], ["Hf", 0.1783, 0.4129, 0.4195], ["O", 0.5245, 0.2771, 0.2717], ["N", 0.1835, 0.7725, 0.3052], ["O", 0.8028, 0.0388, 0.2405], ["Hf", 0.2181, 0.9642, 0.6628], ["Hf", 0.5427, 0.6527, 0.2832], ["Zr", 0.6666, 0.3733, 0.3805], ["O", 0.2837, 0.8894, 0.5106], ["N", 0.5764, 0.5312, 0.413], ["N", 0.9328, 0.7374, 0.3015], ["Zr", 0.914, 0.8252, 0.6544], ["O", 0.9688, 0.2308, 0.3106], ["O", 0.11, 0.034, 0.4846], ["N", 0.1862, 0.4573, 0.8026], ["Hf", 0.5855, 0.9462, 0.722], ["O", 0.0615, 0.4903, 0.5794], ["O", 0.3122, 0.0326, 0.3123], ["N", 0.9164, 0.2102, 0.6666], ["Zr", 0.2221, 0.9484, 0.1661], ["N", 0.0684, 0.8929, 0.7424], ["Hf", 0.0752, 0.6494, 0.1995], ["N", 0.9636, 0.2995, 0.0695], ["O", 0.3185, 0.3126, 0.5301], ["Hf", 0.402, 0.2064, 0.6735], ["N", 0.9544, 0.0434, 0.9671], ["N", 0.2194, 0.1437, 0.7023], ["O", 0.695, 0.5569, 0.8891], ["Zr", 0.802, 0.7231, 0.166], ["Zr", 0.9436, 0.1203, 0.1574], ["Hf", 0.4527, 0.4511, 0.5468], ["Hf", 0.0855, 0.4207, 0.9676], ["N", 0.4499, 0.7558, 0.4056], ["O", 0.7255, 0.2661, 0.8324], ["O", 0.785, 0.9209, 0.7659], ["Zr", 0.9489, 0.1479, 0.4915], ["O", 0.4353, 0.6039, 0.1393], ["Zr", 0.8188, 0.5373, 0.7633], ["Zr", 0.7834, 0.9531, 0.9517], ["N", 0.9421, 0.417, 0.8342], ["N", 0.4484, 0.3802, 0.7186], ["O", 0.9198, 0.5657, 0.1249], ["O", 0.5764, 0.0127, 0.3], ["O", 0.5039, 0.116, 0.0904], ["O", 0.6737, 0.5897, 0.1558], ["O", 0.8935, 0.9483, 0.4936], ["O", 0.3099, 0.5324, 0.4437], ["Zr", 0.5695, 0.5278, 0.0141], ["Hf", 0.919, 0.3996, 0.2274], ["O", 0.7582, 0.4269, 0.6322], ["N", 0.609, 0.9129, 0.533], ["O", 0.6857, 0.7655, 0.3211], ["Zr", 0.5739, 0.1908, 0.912], ["O", 0.2261, 0.7142, 0.8623], ["Hf", 0.2271, 0.1435, 0.9164], ["Zr", 0.5159, 0.9211, 0.0484], ["O", 0.8906, 0.8077, 0.0131], ["Zr", 0.076, 0.3174, 0.6937], ["O", 0.9547, 0.6774, 0.7799], ["O", 0.2134, 0.965, 0.9548], ["O", 0.3734, 0.848, 0.1463], ["O", 0.3935, 0.9098, 0.727], ["Zr", 0.3788, 0.2601, 0.1477], ["O", 0.5911, 0.7669, 0.7297], ["N", 0.5989, 0.9996, 0.9034], ["Hf", 0.2502, 0.1523, 0.4378], ["N", 0.8025, 0.6757, 0.5819], ["Zr", 0.62, 0.7131, 0.5419], ["O", 0.7502, 0.1429, 0.0332], ["O", 0.4489, 0.7924, 0.9404], ["O", 0.2622, 0.1211, 0.104], ["O", 0.4894, 0.6098, 0.6278], ["O", 0.1736, 0.5581, 0.0631], ["Zr", 0.7234, 0.2521, 0.6406], ["Hf", 0.7294, 0.9849, 0.4106], ["Zr", 0.0548, 0.8742, 0.9256], ["Hf", 0.894, 0.234, 0.9012], ["O", 0.1408, 0.7898, 0.0773], ["Hf", 0.2757, 0.7163, 0.4556], ["O", 0.4205, 0.5756, 0.9024], ["O", 0.5766, 0.1379, 0.7057], ["N", 0.3927, 0.1948, 0.8666], ["O", 0.0539, 0.9923, 0.2339], ["O", 0.2462, 0.3258, 0.015], ["Hf", 0.0441, 0.8634, 0.3894], ["O", 0.8291, 0.4658, 0.38], ["Zr", 0.9352, 0.6034, 0.463], ["N", 0.7574, 0.1616, 0.4634], ["N", 0.5072, 0.3565, 0.0185]]}, "structure_after_r2scan": {"lattice_angstrom": [[11.151, 0.061, -0.027], [0.061, 10.991, 0.079], [-0.027, 0.079, 11.086]], "sites_fractional": [["O", 0.675, 0.8577, 0.091], ["O", 0.7511, 0.3115, 0.2202], ["O", 0.257, 0.2899, 0.3003], ["O", 0.5735, 0.3103, 0.5244], ["N", 0.0479, 0.7418, 0.5347], ["O", 0.2721, 0.6864, 0.6394], ["Zr", 0.6522, 0.1564, 0.1965], ["Zr", 0.3607, 0.4001, 0.8696], ["Zr", 0.3074, 0.6962, 0.0275], ["O", 0.1005, 0.2666, 0.5047], ["Zr", 0.4122, 0.7193, 0.7612], ["O", 0.0809, 0.2409, 0.8711], ["N", 0.0597, 0.504, 0.3166], ["Zr", 0.1263, 0.6229, 0.7223], ["Zr", 0.4512, 0.9448, 0.4201], ["O", 0.3991, 0.0932, 0.5219], ["Hf", 0.1776, 0.4145, 0.4207], ["O", 0.5255, 0.2766, 0.2697], ["N", 0.1813, 0.7745, 0.305], ["O", 0.8037, 0.0398, 0.2447], ["Hf", 0.2152, 0.9631, 0.6611], ["Hf", 0.5406, 0.652, 0.2799], ["Zr", 0.6661, 0.3709, 0.3794], ["O", 0.2874, 0.8897, 0.5104], ["N", 0.5734, 0.529, 0.4103], ["N", 0.9331, 0.7398, 0.3047], ["Zr", 0.9132, 0.8253, 0.6552], ["O", 0.9693, 0.232, 0.3114], ["O", 0.1115, 0.0333, 0.4878], ["N", 0.1852, 0.456, 0.8021], ["Hf", 0.5891, 0.9427, 0.7235], ["O", 0.0657, 0.4903, 0.5785], ["O", 0.3125, 0.0327, 0.3121], ["N", 0.9177, 0.2145, 0.6657], ["Zr", 0.2229, 0.9467, 0.1666], ["N", 0.0661, 0.8957, 0.7426], ["Hf", 0.0735, 0.6515, 0.1993], ["N", 0.9624, 0.3013, 0.0703], ["O", 0.3185, 0.3127, 0.5296], ["Hf", 0.4028, 0.2042, 0.6728], ["N", 0.9512, 0.0441, 0.969], ["N", 0.2197, 0.1426, 0.7036], ["O", 0.697, 0.5525, 0.892], ["Zr", 0.7996, 0.7223, 0.1706], ["Zr", 0.9427, 0.1213, 0.1604], ["Hf", 0.4514, 0.4516, 0.544], ["Hf", 0.0874, 0.4186, 0.9683], ["N", 0.4506, 0.7587, 0.4002], ["O", 0.7262, 0.2617, 0.8324], ["O", 0.7848, 0.9189, 0.7691], ["Zr", 0.9501, 0.1502, 0.4951], ["O", 0.4336, 0.6006, 0.1357], ["Zr", 0.8187, 0.539, 0.7656], ["Zr", 0.7821, 0.9532, 0.9551], ["N", 0.9432, 0.4175, 0.8341], ["N", 0.4488, 0.3785, 0.717], ["O", 0.9169, 0.5693, 0.1297], ["O", 0.5798, 0.0163, 0.3047], ["O", 0.5052, 0.114, 0.0897], ["O", 0.6702, 0.5916, 0.1535], ["O", 0.8945, 0.9519, 0.4961], ["O", 0.3089, 0.5333, 0.4406], ["Zr", 0.569, 0.5259, 0.0123], ["Hf", 0.9169, 0.4008, 0.2296], ["O", 0.7536, 0.4301, 0.637], ["N", 0.6114, 0.9112, 0.5334], ["O", 0.6857, 0.7562, 0.3262], ["Zr", 0.5732, 0.1904, 0.911], ["O", 0.2282, 0.7129, 0.8592], ["Hf", 0.2285, 0.1429, 0.915], ["Zr", 0.514, 0.9188, 0.0447], ["O", 0.8902, 0.8084, 0.0174], ["Zr", 0.0775, 0.3171, 0.6941], ["O", 0.9566, 0.6781, 0.7806], ["O", 0.209, 0.9652, 0.9548], ["O", 0.3721, 0.8452, 0.1418], ["O", 0.3961, 0.9101, 0.7253], ["Zr", 0.3793, 0.2573, 0.149], ["O", 0.5921, 0.7624, 0.7284], ["N", 0.5998, 0.9979, 0.9031], ["Hf", 0.2502, 0.1529, 0.4359], ["N", 0.8045, 0.6756, 0.5832], ["Zr", 0.623, 0.7107, 0.5386], ["O", 0.7483, 0.1425, 0.0344], ["O", 0.4482, 0.7901, 0.9377], ["O", 0.2678, 0.1175, 0.1014], ["O", 0.4871, 0.6116, 0.6218], ["O", 0.1697, 0.5569, 0.0635], ["Zr", 0.7213, 0.2547, 0.6428], ["Hf", 0.731, 0.9917, 0.4154], ["Zr", 0.0519, 0.8768, 0.9262], ["Hf", 0.8945, 0.2361, 0.9029], ["O", 0.1421, 0.7892, 0.0765], ["Hf", 0.2806, 0.7186, 0.453], ["O", 0.4231, 0.5736, 0.898], ["O", 0.5773, 0.136, 0.7054], ["N", 0.3935, 0.1931, 0.8648], ["O", 0.0567, 0.995, 0.2345], ["O", 0.2478, 0.3237, 0.0126], ["Hf", 0.0442, 0.8644, 0.3907], ["O", 0.8255, 0.4675, 0.3792], ["Zr", 0.935, 0.6039, 0.4623], ["N", 0.7592, 0.1674, 0.4648], ["N", 0.506, 0.3536, 0.0176]]}, "run_times": ["r²SCAN and HSE06 on the channel's crystal in our DFT code (4 atoms): 11 s on 16 vCPUs (Intel Xeon).", "melt, quench and vibrations of the glass with PET-MAD, 6 runs (104 atoms): 1,977 to 2,547 s each on 4 vCPUs (AMD EPYC).", "r²SCAN relaxation of the glass in our DFT code, 6 runs (104 atoms): 116 to 1,051 s each on 16 vCPUs (AMD EPYC, Intel Xeon).", "levels of the glass in our DFT code, once with HSE06 and twice with dielectric-dependent PBE0, 6 runs (104 atoms): 361 to 613 s each on 16 vCPUs (AMD EPYC, Intel Xeon).", "melt and quench of the insulator on the channel with PET-MAD, 10 runs (285 atoms): 1,681 to 1,999 s each on 16 vCPUs (AMD EPYC).", "r²SCAN relaxation of the stack in our DFT code, 10 runs (375 atoms): 446 to 1,885 s each on 16 vCPUs (AMD EPYC, Intel Xeon)."]}